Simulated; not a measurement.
{"step": "SiH3N(CH3)2* → SiH2N(CH3)2* + H*", "covered_by": "PF3*, 5 in the cell, or 3.7 a nm²", "face": "Mo₃Si(110)", "about": "Part of a network of reactions for the thermal atomic layer deposition of Mo3Si on itself. The slab was cut from the crystal at rev-vdW-DF2's lattice (a = 4.891 Å), and is 6.7 Å thick, with its lowest 44% of atoms held and Si outermost. In rev-vdW-DF2 it had the lowest surface energy of 15 endings of 5 low-index faces that aren't polar, each in its smallest cell, at chemical potentials midway between those of the film's equilibria with its two neighbouring solids. In rev-vdW-DF2's tests of this slab with Cl, CO and an adatom, a finer k-mesh than the energies' moved an energy of adsorption by up to 0.008 eV (0.5%), a wider cell (where the site was the same) by 0.005 eV (0.3%), and more held layers by 0.05 eV (3.1%), where the percentages are of those energies' mean size.", "method": "Plane-wave PAW DFT in our DFT code. rev-vdW-DF2 made the structures and vibrations, from starts that learned potentials proposed, and r²SCAN+rVV10, optB88-vdW and RPBE are single points on those structures. optB88-vdW is close kin to rev-vdW-DF2, so their agreement shows little. RPBE has no dispersion, so it binds large fragments too weakly, to the slab and to each other. A star marks what is adsorbed. Energies are electronic, with no zero-point energy unless they say so. PET-MAD ran with D3 dispersion. The slab is Mo48Si24, with its lowest 32 atoms held, in a cell of 1.35 nm² by 22.5 Å, with a dipole correction. Its k-mesh is 2×2 shifted for structures and 3×3 shifted for energies, which are extrapolated from a Gaussian smearing of 0.2 eV. Each energy had a search for lower electronic states. rev-vdW-DF2's also tested for a magnet, and the other methods have spin only where it found one. In a bond or a structure the slab's atoms are marked (s) and the layer's (l), and z is from the slab's highest atom under the layer alone. Atoms count as bonded within 1.22 times the sum of their covalent radii plus 0.1 Å, and hollows of different stacking aren't told apart. Wavenumbers are with the slab held still, so by the reduced mass the stretch of a bond to one of its atoms is too low, by up to about half where that atom is much the lighter. The layer is held still too, so the stretch of a heavy atom's bond to one of its light atoms can be several times too low. The layer's copies are spectators, and whatever the equation names is added to them. Every structure has that same count, which stay whole on the slab but are arranged anew, and its energy is taken against the layer alone, as its own search arranged it, which needn't be the lowest way. What is added can squeeze the spectators into the rest of a small cell, which can cost more than on a wide face at this coverage. Only a metal atom that is added, bare or in a complex, may bond to spectators, and not if one of its ligands is their like. Any other bond to one counts as another species, and so as another step. Whether such a layer would form, or last at a process's temperature, isn't tested here. Each reactant and product is at its lowest found, in a cell of its own with the whole layer. But SiH3N(CH3)2* was sought by landing the free molecule, so a lower form may lie behind a barrier. A path may pass through such a form, and the values still count from the given one.", "the_layer_alone_in_rev-vdW-DF2": {"copies_by_their_bonds": {"P to 1 Mo": 5}}, "search": "The learned potential PET-MAD began 18 scans and 40 guesses with the bonds half made, tried tops in 64 further arrangements of the spectators, and refined the lowest. DFT tried 1 of its lowest paths, and a lower one may exist. Moves between sites, of the spectators too, are taken to be faster than the step.", "known_errors": ["Against 15 barriers of small molecules on Ru, Rh, Ir and NiAl, derived from measurements (three are those of functionals that match molecular beams, one of them RPBE), the mean absolute error was 0.41 eV (46% of the mean size) in rev-vdW-DF2, 0.50 (55%) in r²SCAN+rVV10, 0.35 (39%) in optB88-vdW and 0.16 (18%) in RPBE. On average rev-vdW-DF2 put the 7 from the gas 0.56 eV (77%) too low, the 5 splittings on the surface 0.29 eV (31%) too low and the 3 recombinations 0.28 eV (22%) too high. In rev-vdW-DF2, 29 differences between them of over 0.2 eV (0.87 on average) were 58% off, and 86% had the right sign. So rev-vdW-DF2 missed our pass mark (0.2 eV and 25%, with differences under 50% off and 85% right in sign). RPBE met it. Trends between faces are barely tested. No measured case had a halogen, a precursor or a large ligand, or was on Mo or a silicide.", "That check is of clean faces. Among spectators only two values were checked, water's binding among O on Ru and CO's barrier to burning among O on Rh (with 0.44 of a layer, against the measured 0.5), and the mean absolute error was 0.18 eV (20% of the mean size) in rev-vdW-DF2, 0.33 (37%) in r²SCAN+rVV10, 0.18 (21%) in optB88-vdW and 0.27 (30%) in RPBE. These are too few for a pass.", "A lower arrangement may exist. A fragment that is no step's reactant has seldom had such a start.", "Of 161 random states and tops on covered faces, a search twice as long from another seed found one lower by over 0.1 eV for 29 (18%), by 1.12 eV at most, and only a higher one for 25. It found one for 1 of the 2 that had none.", "In 14 random cases with no spin in the narrower cells, VASP's r²SCAN+rVV10 gave the saddles' heights over their two ends within 0.008 eV of this program's on average (1.0% of their mean size), and 0.04 eV at worst."], "outcome": "The top is a saddle that was converged on DFT's forces, with a negative curvature along its mode. DFT relaxations from its two sides gave the structures before and after it. Those could stop at 0.05 eV/Å, so either may be a shelf and no true minimum.", "top_above_the_reactants_eV": {"covered": {"rev-vdW-DF2": 0.12, "r²SCAN+rVV10": 0.15, "optB88-vdW": 0.13, "RPBE": 0.12, "range": "0.03 eV, 23% of their mean size (0.03 eV without RPBE)"}, "clean": {"rev-vdW-DF2": 0.13, "r²SCAN+rVV10": 0.16, "optB88-vdW": 0.13, "RPBE": 0.13}}, "top_above_the_free_molecule_eV": {"covered": {"rev-vdW-DF2": -1.28, "r²SCAN+rVV10": -1.49, "optB88-vdW": -1.2, "RPBE": 0.52, "range": "2.01 eV, 179% of their mean size (0.29 eV without RPBE)", "signs": "differ, but only by RPBE's"}, "clean": {"rev-vdW-DF2": -2.13, "r²SCAN+rVV10": -2.3, "optB88-vdW": -1.96, "RPBE": -0.97}}, "rise_of_the_top_from_the_clean_face_eV": {"rev-vdW-DF2": 0.85, "r²SCAN+rVV10": 0.81, "optB88-vdW": 0.77, "RPBE": 1.49, "range": "0.72 eV, 73% of their mean size (0.08 eV without RPBE)", "signs": "agree"}, "entrance": "PET-MAD pressed the molecule through the layer onto the slab and lifted it off in several ways, and DFT relaxed only the highest point of the lowest one or two, with the height of its centre held and springs that keep its bonds from stretching far, which can raise it. A point whose layer then moved by over 0.8 Å is passed over, so the easiest way in may be lower. It lay 2.7 Å from the slab, and at -0.44 eV against the free molecule in rev-vdW-DF2. So no clear barrier over the gas was seen, but the potential may hide one further in.", "rates": {"about": "By transition-state theory, at kT/h over the highest in free energy of the top and the two sides, with no tunnelling, diffusion or count of equivalent paths. Where two fragments meet, a constant is per site, and is to be multiplied by both coverages. The adsorbate's atoms vibrate harmonically on a rigid slab, with imaginary modes and those under 50 cm⁻¹ raised to that, which understates the entropy of what is loosely bound. They leave out the layer's own vibrations and the entropy of its arrangements. The products apart have no energy here, so no rise to them is counted.", "°C": [200, 300, 400], "forward": {"rev-vdW-DF2_zero_point_change_to_the_top_eV": -0.07, "rev-vdW-DF2_prefactor_over_the_top_at_300_°C_per_s": "1.0e+13", "log10_rate_constant_per_s": {"rev-vdW-DF2": [12.3, 12.5, 12.6], "r²SCAN+rVV10": [12.0, 12.3, 12.4], "optB88-vdW": [12.3, 12.5, 12.6], "RPBE": [12.4, 12.6, 12.7], "range": [0.4, 0.3, 0.3], "range_without_RPBE": [0.3, 0.2, 0.2]}}, "from_the_gas": {"about": "Of an ideal gas that is trapped at every collision, and then either leaves or takes this step, on 15 sites a nm². It assumes a free way to where the path begins, which may be a ready hole in the layer, so the real chance may be orders of magnitude lower.", "collisions_per_site_and_s_at_10_Pa": [9300.0, 8500.0, 7800.0], "log10_chance_per_collision_if_the_way_in_is_free": {"rev-vdW-DF2": [0.0, 0.0, 0.0], "r²SCAN+rVV10": [0.0, 0.0, 0.0], "optB88-vdW": [0.0, 0.0, 0.0], "RPBE": [-12.2, -11.2, -10.4], "range": [12.2, 11.2, 10.4], "range_without_RPBE": [0.0, 0.0, 0.0]}}}, "in_rev-vdW-DF2": {"apart": {"SiH3N(CH3)2*": "N to 1 Si; Si to 2 Mo and 2 Si; H to 1 Mo (×2)", "H*": "H to 1 Mo"}, "along_the_path": {"before": {"eV_against_the_top_on_the_structures_mesh": -0.13, "parting_Si10–H13_Å": 1.73, "bonded": "N to 1 Si; Si to 2 Mo and 2 Si; H to 1 Mo (×2)"}, "top": {"eV_against_the_top_on_the_structures_mesh": 0.0, "parting_Si10–H13_Å": 2.28, "bonded": "N to 1 Si; Si to 2 Mo and 2 Si; H to 1 Mo (×2)"}, "after": {"eV_against_the_top_on_the_structures_mesh": -0.03, "parting_Si10–H13_Å": 2.61, "bonded": "N to 1 Si; Si to 2 Mo and 2 Si; H to 1 Mo; H to 1 Mo and 1 Si"}}, "at_the_top": {"bonds_to_the_slab_Å": {"N5–Si(s)": [2.06], "Si10–Mo(s)": [2.44, 2.68], "Si10–Si(s)": [2.59, 2.66], "H11–Mo(s)": [1.83], "H13–Mo(s)": [1.8]}, "own_bonds_Å": {"C1–N5": 1.49, "N5–C6": 1.48, "N5–Si10": 1.86, "Si10–H11": 1.67, "Si10–H12": 1.5}, "bader_charge_e": -0.48, "bader_charges_e": {"C1": 0.28, "N5": -1.47, "C6": 0.28, "Si10": 1.67}, "work_function_eV": {"the_layer_alone": 5.36, "with_it": 4.74}, "wavenumbers_cm-1": "503i 99 140 176 202 206 223 291 312 334 401 425 542 580 643 755 779 870 1004 1075 1101 1143 1193 1266 1381 1406 1424 1440 1444 1461 1522 1578 2130 2927 2932 2999 3019 3032 3084", "to_the_nearest_spectators_Å": ["H2–F(l) 2.27", "H7–F(l) 2.56", "H13–F(l) 2.91"], "structure_Å": "C1 0.00 0.00 3.04; H2 0.89 0.26 3.61; H3 -0.81 -0.25 3.75; H4 -0.31 0.86 2.43; N5 0.27 -1.18 2.16; C6 1.11 -2.17 2.88; H7 1.32 -3.02 2.22; H8 2.06 -1.71 3.18; H9 0.58 -2.53 3.78; Si10 -1.35 -1.86 1.57; H11 -1.93 -0.30 1.35; H12 -2.07 -2.15 2.85; H13 -0.53 -3.94 1.13; Si(s) 0.65 -1.03 0.14; Mo(s) -0.97 -3.18 -0.44; Mo(s) -1.80 -0.18 -0.47; Si(s) -3.40 -2.38 -0.05; F(l) 2.75 0.39 2.30; F(l) 2.05 -5.37 2.92; F(l) -0.30 -6.68 2.06"}}, "notes": ["Where a top lies below the reactants or the products, the barrier is only the rise to the higher of those.", "In RPBE the reactant lies above the free molecule at this structure, so barriers and rates from that state mean little there."], "run_times": ["a search for a fragment's layers with the learned potential PET-MAD (120 atoms): 2,661 s on 16 vCPUs (AMD EPYC).", "anneals by molecular dynamics, and relaxations with a learned potential, and not DFT (92 atoms): 115 s on one shared H100.", "relaxations with a learned potential, and not DFT (92 atoms): 2 s on one shared H100.", "rev-vdW-DF2 relaxation of a slab in our DFT code, 5 runs (92 atoms): 112 to 223 s each on 16 vCPUs (AMD EPYC, Intel Xeon).", "rev-vdW-DF2 single point on a slab in our DFT code, with a search for lower electronic states, 3 runs (92 to 105 atoms): 21 to 436 s each on 16 vCPUs (AMD EPYC).", "a search for a fragment's poses with the learned potential PET-MAD (85 atoms): 787 s on 16 vCPUs (AMD EPYC).", "a search for a step's saddles with the learned potential PET-MAD, 2 runs (85 to 105 atoms): 1,006 to 1,193 s each on 16 vCPUs (AMD EPYC).", "a search for a fragment's poses among spectators with the learned potential PET-MAD (105 atoms): 996 s on 16 vCPUs (Intel Xeon).", "rev-vdW-DF2 search for a saddle and its ends in our DFT code, with the learned potential PET-MAD choosing the steps (105 atoms): 543 s on 16 vCPUs (Intel Xeon).", "r²SCAN+rVV10 single point on a slab in our DFT code, with a search for lower electronic states, 2 runs (92 to 105 atoms): 153 to 239 s each on 16 vCPUs (AMD EPYC).", "optB88-vdW single point on a slab in our DFT code, with a search for lower electronic states, 2 runs (92 to 105 atoms): 75 to 101 s each on 16 vCPUs (AMD EPYC, Intel Xeon).", "RPBE single point on a slab in our DFT code, with a search for lower electronic states, 2 runs (92 to 105 atoms): 67 to 72 s each on 16 vCPUs (AMD EPYC, Intel Xeon).", "rev-vdW-DF2 force constants of an adsorbate by finite differences in our DFT code, 3 runs (105 atoms): 580 to 1,195 s each on 16 vCPUs (Intel Xeon)."]}